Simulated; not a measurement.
{"formula": "Ga2Se3", "space_group": "Cc", "property": "doping limits", "method": {"name": "r²SCAN supercells of the charged native defects, at one k-point, corrected for their size, and set against HSE06's band edges", "program": "VASP 6.6.1, with our DFT code for the band edges and the permittivity, and pydefect 0.10.1 for the correction", "known_error": "Where two crystals' limits differed by 0.75 eV or more, the one with the lower value had reached the higher measured carrier density in 26 of 26 p-type pairs, mostly against three oxides, and 36 of 47 n-type ones, and in wide gaps the limits can be too hopeful by 0.7 eV or more."}, "notes": ["The limits are from vacancies of Ga and Se; interstitial Ga and Se; the antisites Se on Ga and Ga on Se. Net charges are in brackets, with any spin. With its electrons paired, each is taken at its usual charges, or, if it has none, at growing charges of both signs, up to one that is too great for it, and beyond 4 only as far as its ions' full charges lead. Unpaired electrons are tried where one of those states has a level for them. A listed state needn't be the defect's stable one anywhere in the gap, and at a high charge may include carriers that the host traps beside it. The supercell has 50 atoms, and its images lie 10.9 Å apart. There, at one mean-value k-point, away from Γ, VASP relaxed 67 defect structures with PBEsol, and then, with r²SCAN, each defect's best at each charge that it held. A relaxation stops, often at its first step in the second functional, once it is predicted to gain under 4 meV more in the first or 8 meV in the second, and that gain is counted. One that runs out of steps may have up to 50 meV left. The size correction (after Kumagai and Oba) uses a static permittivity of 9.5 to 12.0 by axis.", "A limit is the Fermi level at which the first of these native defects costs nothing, and says nothing of whether a dopant dissolves or is shallow.", "The remaining notes are on the crystal's structure and ground state.", "The gap in r²SCAN is typically 20 to 30% too narrow, by our tests."], "caution": "The crystal's structure or ground state is in some doubt; see the notes after the results.", "values": {"host_band_gap_eV": 2.11, "p_type_limit_above_valence_band_eV": -0.02, "n_type_limit_below_conduction_band_eV": 0.01, "growth_for_these_limits": "the best for each doping"}, "structure": {"cell": {"a": 6.727, "b": 11.829, "c": 6.696, "beta": 108.6}, "sites": [["Ga", "4a", 0, 0.085, 0], ["Ga", "4a", 0.032, 0.2514, 0.5036], ["Se", "4a", 0.1342, 0.4146, 0.3631], ["Se", "4a", 0.145, 0.2565, 0.8898], ["Se", "4a", 0.1617, 0.0782, 0.3849]], "relaxed_in": "r²SCAN", "starting_structure": "a measured one from the Crystallography Open Database"}, "ground_state": {"method": "r²SCAN", "program": "our DFT code", "energy_above_hull_meV_per_atom": 0, "magnetic_order": "none"}, "notes_on_the_results": {"notes": ["Aligned by the mean electrostatic potential, HSE06's valence-band top lies 0.29 eV below r²SCAN's, and its conduction-band bottom 0.22 eV above r²SCAN's, whose gap is 1.60 eV with the supercell's settings. The chemical potentials are bounded by the crystal's competing phases, calculated in our DFT code with r²SCAN at 0 K. Any lower form of its own formula is ignored.", "p-type limit: −0.02 eV, counted from the valence-band top into the gap, and so inside the band. Only with the Fermi level there would interstitial Ga (3+) cost nothing. By HSE06's edges that is too near the edge to tell whether p-type doping is hindered. This is in the growth that favours p-type doping most, with chemical potentials, counted from the elements at 0 K, of −1.76 eV for Ga and 0.00 eV for Se, in equilibrium with elemental Se.", "In that growth, with the Fermi level at the valence-band top, the formation energies, in the order in which the donors would pin it, are 0.07 eV for interstitial Ga (3+), 0.65 eV for Se on Ga (3+), 0.77 eV for Se on Ga (2+, spin 1/2), 1.61 eV for Se on Ga (4+, spin 1/2), 1.20 eV for interstitial Ga (2+, spin 1/2), 1.36 eV for the Se vacancy (2+), 4.13 eV for Ga on Se (5+), 2.57 eV for Ga on Se (3+), 0.93 eV for Se on Ga (+), 4.18 eV for Ga on Se (4+, spin 1/2), 2.84 eV for Ga on Se (2+, spin 1/2), 2.05 eV for interstitial Ga (+), 2.47 eV for the Se vacancy (+, spin 1/2) and 2.86 eV for Ga on Se (+). Where a defect costs more at a greater charge, by these energies it never takes that charge with the Fermi level in the gap. Interstitial Ga (3+) has 4 Se at 2.41 to 2.46 Å.", "n-type limit: 0.01 eV, counted from the conduction-band bottom into the gap. With the Fermi level there, the Ga vacancy (3−) costs nothing. By HSE06's edges that is too near the edge to tell whether n-type doping is hindered. This is in the growth that favours n-type doping most, with chemical potentials, counted from the elements at 0 K, of −0.66 eV for Ga and −0.73 eV for Se, in equilibrium with solid Ga₇Se₁₀ (structure by analogy). The limit depends on how stable solid Ga₇Se₁₀ really is, for which only a predicted structure was used.", "In that growth, with the Fermi level at the conduction-band bottom, the formation energies, in the order in which the acceptors would pin it, are −0.03 eV for the Ga vacancy (3−), 0.35 eV for the Se vacancy (2−), 0.37 eV for the Ga vacancy (2−, spin 1/2), 0.61 eV for the Se vacancy (−, spin 1/2), 2.11 eV for Ga on Se (3−), 0.98 eV for Ga on Se (−), 3.28 eV for interstitial Se (3−, spin 1/2), 2.28 eV for interstitial Se (2−) and 2.91 eV for interstitial Se (−, spin 1/2). Where a defect costs more at a greater charge, by these energies it never takes that charge with the Fermi level in the gap. Around the Ga vacancy (3−), its 4 nearest Se (at first 2.34 to 2.46 Å away) move by up to 0.1 Å outwards and 0.1 Å inwards.", "Ga on Se (2−) is left out, since it doesn't hold that charge here, and gives electrons to the conduction band or to distant atoms. Whether a defect holds a charge was tested only in PBEsol or r²SCAN, so a state that is left out might be held with the Fermi level between r²SCAN's band edge and HSE06's. The n-type limit lies beyond r²SCAN's own band edge, so such a state could pin the Fermi level sooner. A hole or an electron in a wide orbital that is made of a band's own states is taken to move with that band's edge from r²SCAN to HSE06. The formation energies above include that change, which is 0.29 eV for Se on Ga (4+, spin 1/2) and 0.22 eV for interstitial Se (3−, spin 1/2).", "The remaining notes are on the crystal's structure and ground state.", "Only estimates put some other structures of this formula higher, so one may still be lower. They rest partly on a stored DFT result in VASP's r²SCAN, shifted by a fit to the scale of our DFT code's r²SCAN, and partly on a structure that a learned potential relaxed, and DFT didn't."]}, "run_times": {"this_property": ["Our DFT code, r²SCAN single point (10 atoms, 36 k-points): 5 s on 4 vCPUs (AMD EPYC 9R05).", "Our DFT code, HSE06 single point with band energies (10 atoms, 36 k-points, bands at 1 k-point): 69 s on 16 vCPUs (AMD EPYC).", "Our DFT code, r²SCAN single point with band energies (10 atoms, 80 k-points, bands at 4 k-points): 47 s on 4 vCPUs (Intel Xeon).", "Our DFT code, r²SCAN DFPT Γ-point phonons, permittivity and Born charges with their ground state (10 atoms, 4×4×4 k-mesh, 6×6×6 k-mesh for the density and further k-points of its own for the field's response): 2.1 min on 16 vCPUs (AMD EPYC).", "pydefect, finite-size charge corrections, 90 runs: 1 to 4 s each on 4 vCPUs, summing to 3.5 min.", "Its runs, timed or not, include those on the perfect crystal, and any on an element, but not those behind its hull of competing phases."]}}